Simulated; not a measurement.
{"formula": "Ca3Ga4Ge6", "space_group": "C2/m", "property": "band gap", "method": {"name": "HSE06, without phonons or spin–orbit coupling", "program": "dft", "known_error": "In our tests HSE06 closed several narrow gaps, of up to 0.3 eV, and an optical one of 0.75 eV. A zero can also be false where the real crystal has a lower symmetry."}, "values": {"band_gap_eV": 0.0}, "structure": {"cell": {"a": 23.963, "b": 4.246, "c": 10.88, "beta": 91.22}, "sites": [["Ca", "4i", 0.0238, 0, 0.3365], ["Ca", "4i", 0.1431, 0, 0.6051], ["Ca", "4i", 0.3223, 0, 0.9585], ["Ga", "4i", 0.078, 0, 0.0857], ["Ga", "4i", 0.2582, 0, 0.2442], ["Ga", "4i", 0.3615, 0, 0.6182], ["Ga", "4i", 0.4352, 0, 0.2258], ["Ge", "4i", 0.1061, 0, 0.8651], ["Ge", "4i", 0.1517, 0, 0.2605], ["Ge", "4i", 0.2094, 0, 0.8543], ["Ge", "4i", 0.2745, 0, 0.4724], ["Ge", "4i", 0.4479, 0, 0.4638], ["Ge", "4i", 0.4761, 0, 0.8975]], "relaxed_in": "r²SCAN", "starting_structure": "a guess, made by putting other elements into another crystal's structure, and relaxing or resizing it with learned potentials"}, "ground_state": {"method": "r²SCAN", "program": "dft", "energy_above_hull_meV_per_atom": 1, "band_gap_eV": 0.0, "magnetic_order": "none"}, "notes_on_the_results": {"notes": ["The valence and conduction bands overlap, by at least 0.26 eV."]}, "run_times": {"this_property": ["HSE06 single point with band energies (26 atoms, 36 k-points, bands at 8 k-points): 73 s on 32 vCPUs (Intel Xeon)."]}}